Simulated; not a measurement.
{"formula": "Pd8CuTe2", "space_group": "Immm", "property": "plasma frequency and Fermi velocity", "method": {"name": "r²SCAN", "program": "The DFT code and BoltzTraP2 26.3.1", "known_error": "In our tests on 28 metals, its plasma frequencies missed the measured ones by 13% in the median and were mostly too high, most of all in the magnets Fe and FeSn, at 1.7 and 2.6 times the measured."}, "notes": ["BoltzTraP2 interpolated the bands from 3789 irreducible k-points. The sums over the Fermi surface are at 300 K, without spin–orbit coupling. The plasma frequency is Drude's, unscreened. All electrons are taken to have one mean free path λ, which isn't calculated. Correlations that make electrons heavier are left out."], "structure": {"cell": {"a": 4.037, "b": 7.578, "c": 11.853}, "sites": [["Pd", "4g", 0, 0.2694, 0], ["Pd", "4i", 0, 0, 0.1506], ["Pd", "8l", 0, 0.2435, 0.3391], ["Cu", "2b", 0, 0.5, 0.5], ["Te", "4j", 0.5, 0, 0.3284]], "relaxed_in": "r²SCAN", "starting_structure": "a calculated one from the Alexandria database"}, "values": {"plasma_frequency_eV": 3.67, "rms_fermi_velocity_1e5_m_per_s": 4.81, "resistivity_times_mean_free_path_1e-16_ohm_m2": 18.6, "lowest_plasma_frequency_eV": 3.16, "highest_plasma_frequency_eV": 4.35, "resistivity_times_mean_free_path_along_best_axis_1e-16_ohm_m2": 13.5, "resistivity_times_mean_free_path_along_worst_axis_1e-16_ohm_m2": 24.6}, "ground_state": {"method": "r²SCAN", "program": "dft", "energy_above_hull_meV_per_atom": 28, "magnetic_order": "none"}, "notes_on_the_results": {"notes": ["The plasma frequency is 4.35 eV along b, 3.40 along c and 3.16 along a, with a root mean square of 3.67. On their own k-mesh, these sums have 0.37 states per eV and atom at the Fermi level.", "The resistivity times λ is 13.5 × 10⁻¹⁶ Ω m² along b, 21.3 along c and 24.6 along a, with a harmonic mean of 18.6."]}, "run_times": {"this_property": ["r²SCAN single point with band energies, 14 runs (11 atoms, 288 k-points): from 11 s (bands at 77 k-points) to 78 s (bands at 758 k-points) on 16 vCPUs, summing to 9.2 min.", "BoltzTraP2, band interpolation and Boltzmann transport, 4 runs (11 atoms, 6 bands): from 4 s (77 irreducible k-points) to 9 s (1,319 irreducible k-points) on 4 vCPUs (AMD EPYC), summing to 25 s.", "BoltzTraP2, band interpolation and Boltzmann transport (11 atoms, 6 bands, 3,789 irreducible k-points): 47 s on 32 vCPUs (AMD EPYC).", "Together these used 2.9 vCPU-hours."]}}